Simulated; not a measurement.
{"formula": "Nb2NiSe2S4", "space_group": "C2/m", "property": "phonon spectrum", "method": {"name": "harmonic phonons by finite displacements in r²SCAN+rVV10", "program": "The DFT code for the forces and phonopy 4.13 for the interpolation, with our own scripts for the force constants and sums", "known_error": "In our tests on crystals that r²SCAN makes metals without moments, the entropy at 298 K was typically 2% from the measured one and at worst 13% too low (13 crystals), the highest optical frequency at Γ, without any longitudinal shift, typically 4% and at worst 14% (14), and the zone's boundary wasn't tested."}, "notes": ["The force constants are from frozen waves at 6 distinct wavevectors, on a superlattice that is at least 6 Å across. The softest waves were calculated again with more k-points.", "The electrons are smeared by 0.15 eV, which weakens any anomaly that comes from the Fermi surface.", "The sums over the modes are given whether or not the crystal survives to each temperature, and leave out anharmonicity, thermal expansion and the electrons' part.", "The k-points can move a metal's low modes far: in our tests a denser mesh raised one by half in one metal, and made a large imaginary one real in another.", "An instability that the Fermi surface causes between the calculated wavevectors could be missed, as could a weak one to a uniform strain.", "The Debye temperature is that of a Debye spectrum with the same mean frequency, and can lie far from the usual one, which rests on the sound waves.", "The dispersion's lines are in the reciprocal axes of the conventional cell, and run from Γ up to the wave that doubles the primitive cell. A point with * is interpolated, which is least sure for the lowest branches, and can make a real mode imaginary. On a superlattice under 10 Å across, a low mode with * can be off by half or more, as one was in our test of HfVGe.", "Wavevectors q are in the reciprocal axes of the conventional cell."], "caution": "Some of these results are doubtful; see the notes after them.", "values": {"has_imaginary_modes": false, "highest_frequency_cm-1": 408, "optical_frequencies_at_gamma_cm-1": [79, 96, 109, 119, 144, 148, 151, 174, 180, 183, 193, 202, 235, 252, 264, 285, 290, 320, 334, 357, 374, 390, 394, 402], "frequencies_at_zone_boundary_cm-1": {"q = (1, 0, 1/2)": [24, 31, 51, 75, 89, 112, 119, 127, 151, 152, 175, 178, 188, 194, 201, 235, 254, 264, 284, 293, 322, 332, 361, 370, 385, 391, 407], "q = (1, 0, 0)": [27, 50, 50, 73, 94, 105, 129, 143, 148, 152, 155, 163, 193, 195, 202, 247, 250, 274, 279, 284, 323, 334, 360, 370, 384, 391, 408], "q = (0, 0, 1/2)": [34, 38, 44, 64, 93, 109, 128, 146, 150, 153, 154, 165, 190, 195, 201, 247, 252, 274, 279, 281, 321, 336, 357, 373, 390, 393, 403], "q = (1/2, 1/2, 1/2)": [100, 104, 111, 112, 129, 145, 153, 166, 171, 193, 194, 227, 228, 233, 239, 274, 304, 305, 306, 311, 315, 327, 328, 340, 378, 382, 386], "q = (1/2, 1/2, 0)": [102, 103, 109, 115, 129, 145, 154, 163, 171, 192, 196, 228, 231, 235, 235, 274, 303, 305, 307, 311, 315, 326, 327, 340, 379, 383, 386]}, "dispersion_cm-1": {"(ζ, 0, 0)": {"ζ = 0": [0, 0, 0, 79, 96, 109, 119, 144, 148, 151, 174, 180, 183, 193, 202, 235, 252, 264, 285, 290, 320, 334, 357, 374, 389, 394, 402], "ζ = 1/2*": [18, 32, 56, 70, 77, 123, 123, 139, 146, 151, 164, 173, 190, 194, 202, 241, 252, 269, 282, 287, 321, 334, 359, 372, 386, 393, 405], "ζ = 1": [27, 50, 50, 73, 94, 105, 129, 143, 148, 152, 155, 163, 193, 195, 202, 247, 250, 274, 279, 284, 323, 334, 360, 370, 384, 391, 408]}, "(0, ζ, 0)": {"ζ = 0": [0, 0, 0, 79, 96, 109, 119, 144, 148, 151, 174, 180, 183, 193, 202, 235, 252, 264, 285, 290, 320, 334, 357, 374, 389, 394, 402], "ζ = 1/2*": [100, 104, 112, 113, 127, 147, 153, 164, 171, 193, 195, 228, 231, 232, 237, 275, 303, 306, 306, 310, 315, 326, 328, 340, 379, 382, 386], "ζ = 1": [27, 50, 50, 73, 94, 105, 129, 143, 148, 152, 155, 163, 193, 195, 202, 247, 250, 274, 279, 284, 323, 334, 360, 370, 384, 391, 408]}, "(0, 0, ζ)": {"ζ = 0": [0, 0, 0, 79, 96, 109, 119, 144, 148, 151, 174, 180, 183, 193, 202, 235, 252, 264, 285, 290, 320, 334, 357, 374, 389, 394, 402], "ζ = 1/4*": [17, 22, 53, 72, 72, 123, 124, 143, 147, 150, 165, 171, 188, 194, 201, 241, 252, 268, 282, 287, 320, 335, 357, 374, 390, 393, 402], "ζ = 1/2": [34, 38, 44, 64, 93, 109, 128, 146, 150, 153, 154, 165, 190, 195, 201, 247, 252, 274, 279, 281, 321, 336, 357, 373, 390, 393, 403]}}, "density_of_states": {"bin_width_cm-1": 25, "percent_of_modes": [0, 2, 3, 5, 8, 9, 10, 8, 4, 10, 4, 7, 9, 7, 4, 10, 1]}, "mean_frequency_cm-1": 228, "mean_frequency_by_element_cm-1": {"Ni": 210, "Nb": 202, "Se": 159, "S": 280}, "debye_temperature_of_the_mean_frequency_K": 437, "widest_gap_cm-1": 0, "zero_point_energy_meV_per_atom": 42.4, "vibrational_free_energy_meV_per_atom": {"50 K": 42, "100 K": 39, "200 K": 26, "298 K": 2, "600 K": -111, "1000 K": -320}, "vibrational_entropy_J_per_K_mol_atoms": {"50 K": 2.2, "100 K": 7.7, "200 K": 18.8, "298 K": 27.2, "600 K": 43.6, "1000 K": 56.1}, "isochoric_heat_capacity_J_per_K_mol_atoms": {"50 K": 4.5, "100 K": 11.9, "200 K": 19.6, "298 K": 22.2, "600 K": 24.2, "1000 K": 24.7}, "isochoric_specific_heat_at_298_K_J_per_g_K": 0.377, "mean_on_site_force_constant_N_per_m": {"Ni": 202, "Nb": 270, "Se": 131, "S": 164}, "rms_displacement_along_one_axis_at_298_K_Å": {"Ni": 0.097, "Nb": 0.083, "Se": 0.091, "S": 0.094}, "rms_displacement_along_one_axis_at_0_K_Å": {"Ni": 0.045, "Nb": 0.036, "Se": 0.04, "S": 0.049}, "rms_displacement_by_axis_at_298_K_Å": {"Ni": {"a": 0.104, "b": 0.104, "c": 0.088}, "Nb": {"a": 0.1, "b": 0.073, "c": 0.082}, "Se": {"a": 0.104, "b": 0.082, "c": 0.096}, "S": {"a": 0.1, "b": 0.09, "c": 0.091}}}, "structure": {"cell": {"a": 12.154, "b": 3.301, "c": 9.996, "beta": 117.13}, "sites": [["Ni", "2a", 0, 0, 0], ["Nb", "4i", 0.3268, 0, 0.7221], ["Se", "4i", 0.3461, 0, 0.4598], ["S", "4i", 0.0048, 0, 0.2227], ["S", "4i", 0.2021, 0, 0.1134]], "relaxed_in": "r²SCAN+rVV10", "starting_structure": "a calculated one from the Open Quantum Materials Database"}, "ground_state": {"method": "r²SCAN+rVV10", "program": "dft", "energy_above_hull_meV_per_atom": 35, "magnetic_order": "none"}, "notes_on_the_results": {"notes": ["The zone's boundary is listed only where a wave doubles the cell. The softest mode there has 34% of its kinetic energy on Nb, 33% on Se, 22% on S and 10% on Ni, and moves the atoms mostly along b.", "The spectrum has no gap wider than 6 cm⁻¹.", "The displacements are rough, since they rest on long waves that slide layers, chains or molecules past one another."]}, "run_times": {"this_property": ["r²SCAN+rVV10 single point, 102 runs: from 13 s (9 atoms, 336 k-points) to 2.7 min (18 atoms, 432 k-points) on 16 vCPUs, summing to 78 min.", "phonopy, phonon spectrum and thermal properties from given force constants (9 atoms): 2 s on 4 vCPUs (Intel Xeon).", "phonopy, phonon density of states from given force constants (9 atoms): 1 s on 4 vCPUs (Intel Xeon).", "phonopy, phonon dispersion from given force constants (9 atoms): 1 s on 4 vCPUs (Intel Xeon).", "Together these used 21 vCPU-hours."]}}